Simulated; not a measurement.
{"formula": "Sr2Rh5B4", "space_group": "Fmmm", "property": "surface energy and work function", "of": {"face": "(1 1 1)", "termination": "half a plane of Rh, with Sr at 0.64 Å beneath it as cut"}, "method": {"name": "r²SCAN on a slab", "program": "dft", "known_error": "In our r²SCAN tests, work functions were 0.2 eV too low on average and up to 0.7 (37 faces of 16 crystals), and five elements' mean surface energies within 21% of measurement; compounds' are untested."}, "notes": ["The surface stress is rough: in our test on one face of a metal, it went from 0.8 to 1.9 N/m with the mesh and the thickness.", "The cut leaves half of one plane on each side, and a face that ends in a whole plane can have very different values.", "The slab is bare and stoichiometric. A learned potential (PET-OMat) chose its cut and starting positions, from which r²SCAN relaxed it. A reconstruction may have been missed, and no other thickness was tried."], "values": {"surface_energy_J_per_m2": 1.69, "work_function_eV": 2.92, "tensile_surface_stress_averaged_over_directions_N_per_m": 1.5, "outer_atoms_move_out_from_slab_middle_A": {"Rh": -0.12}}, "structure": {"cell": {"a": 5.54, "b": 10.062, "c": 11.257}, "sites": [["Sr", "8i", 0, 0, 0.3562], ["Rh", "4a", 0, 0, 0], ["Rh", "8e", 0.25, 0.25, 0], ["Rh", "8f", 0.25, 0.25, 0.25], ["B", "16m", 0, 0.1649, 0.1281]], "relaxed_in": "r²SCAN", "starting_structure": "a calculated one from the Materials Project", "slab": {"atoms": 66, "thickness_A": 13.4, "surface_cell": {"a": 6.27, "b": 11.49, "gamma": 102.3}}}, "ground_state": {"method": "r²SCAN", "program": "dft", "energy_above_hull_meV_per_atom": 1, "magnetic_order": "none"}, "notes_on_the_results": {"notes": ["The cut breaks 22.7 Sr–Rh (3.11 to 3.30 Å), 11.4 Rh–B (2.13 to 2.18 Å), 11.4 Rh–Rh (2.77 to 2.87 Å), 11.4 Sr–B (3.23 Å) and 5.7 Sr–Sr (3.24 to 3.66 Å) bonds per nm², besides 5.7 Sr–B (3.38 Å) contacts, for the two new faces together.", "Another cut of this face gives 1.72 J/m², as the mean of its two sides."]}, "run_times": {"this_property": ["The learned potential PET-OMat, first guess at the structure, which DFT may not use (11 atoms): 10 s on 4 vCPUs (AMD EPYC).", "The learned potential PET-OMat, screening and relaxations of candidate slabs, 3 runs (at most 112 atoms): from 33 s (1 face) to 4.4 min (14 faces) on 16 vCPUs (Intel Xeon), summing to 5.8 min.", "r²SCAN relaxation in a fixed cell, 5 runs (cell with vacuum): from 21 s (22 atoms, 49 k-points, 5 steps) to 2.1 min (66 atoms, 24 k-points, 6 steps) on 16 vCPUs (AMD EPYC), summing to 6.5 min.", "r²SCAN single point, 10 runs: from 16 s (11 atoms, 1,200 k-points) to 2.8 min (66 atoms, 54 k-points, cell with vacuum) on 16 vCPUs (AMD EPYC), summing to 13 min.", "Together these used 6.8 vCPU-hours.", "These runs were for 5 cuts of its faces together."]}}